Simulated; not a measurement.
{"formula": "Cd8Te7Se", "space_group": "F-43m", "property": "point defect", "of": {"defect": "interstitial Te"}, "method": {"name": "HSE06 supercell at one k-point, with the atoms relaxed from where r²SCAN+rVV10 left them after a search in PBEsol, and corrected for its size, with r²SCAN+rVV10's changes of energy in a larger supercell of 128 atoms", "program": "VASP 6.6.1, with our DFT code for the band gap and the permittivities, and pydefect 0.10.1 for the correction", "known_error": "This sort of defect wasn't checked systematically, but donors' levels deeper than 0.1 eV were 0.3 eV from measured ones on average, and anion vacancies' 0.5 eV; those tests had no larger supercell and no relaxation in the hybrid."}, "notes": ["Charges from +2 to −2 were calculated, in a supercell of 64 atoms whose images lie 12.9 Å apart. There, at one mean-value k-point, away from Γ, VASP relaxed 44 defect structures with PBEsol, and then, with r²SCAN+rVV10, the best at each charge that the defect held. A relaxation stops, often at its first step in the second functional, once it is predicted to gain under 4 meV more in the first or 8 meV in the second, and that gain is counted. One that runs out of steps may have up to 50 meV left. The size correction (after Kumagai and Oba) uses a static permittivity of 10.5.", "Each charge's spin was chosen in PBEsol, at a k-point that splits degenerate levels, so a higher one may be the true one. Only its likeliest places were calculated, so a lower one may have been missed. Only the nearest neighbours are listed, so longer bonds may be left out.", "The remaining notes are on the crystal's structure and ground state.", "Without spin–orbit coupling, a narrow gap in r²SCAN+rVV10 of a compound of Sb, Te, Hg or Tl can be too wide as well as too narrow.", "With spin–orbit coupling a gap in r²SCAN+rVV10 is usually too narrow, so it needn't be nearer the real one than the gap without."], "caution": "Some of these results are doubtful; see the notes after them.", "structure": {"cell": {"a": 12.931}, "sites": [["Cd", "16e", 0.1254, 0.1254, 0.1254], ["Cd", "16e", 0.6201, 0.6201, 0.6201], ["Te", "4a", 0, 0, 0], ["Te", "24g", 0.5011, 0.25, 0.25], ["Se", "4b", 0.5, 0.5, 0.5]], "relaxed_in": "r²SCAN+rVV10", "starting_structure": "an ordered model of a disordered alloy, made by putting other elements into a structure from the Materials Project or the Crystallography Open Database and relaxing it with the learned potential PET-OMat"}, "values": {"host_band_gap_eV": 1.4, "stable_charges": [1, 0], "transition_levels": [{"charges": "+1/0", "above_valence_band_eV": 0.26, "below_conduction_band_eV": 1.14}], "capture_of_a_carrier": {"charge_before": 1, "captures": "electron", "zero_phonon_line_eV": 1.14, "relaxation_energy_eV": 0.28, "mean_phonon_energy_meV": 17, "huang_rhys_factor": null, "classical_barrier_to_nonradiative_capture_eV": 0.67, "emission_peak_if_radiative_eV": 0.86, "emission_width_at_300_K_eV": 0.29}}, "ground_state": {"method": "r²SCAN+rVV10", "program": "our DFT code", "energy_above_hull_meV_per_atom": 7, "magnetic_order": "none"}, "notes_on_the_results": {"notes": ["VASP then relaxed the perfect cell and five of the defect's structures in HSE06, on the same lattice but without dispersion forces. The perfect cell's atoms moved by up to 0.01 Å, which gained 0.00 eV, and the defect's structures were given the same moves beforehand. The valence-band top is the perfect cell's highest level, moved by r²SCAN's step from its k-point to the true top. The gap of 1.40 eV is HSE06's by our DFT code on r²SCAN's structure, plus the 0.01 eV by which relaxing widened it at the cell's k-point. These values leave out spin–orbit coupling, which narrows the ground state's gap by 0.25 eV.", "With r²SCAN+rVV10, VASP also relaxed the states that are stable or nearly so in a larger supercell, of 128 atoms whose images lie 18.3 Å apart, and corrected them likewise. That changed their energies by +0.17 eV at +2, −0.03 eV at +1 and +0.10 eV at 0. HSE06 wasn't run in that cell, and its energies at those charges are given the same changes. A still larger cell might move a level by up to as much again, either way.", "As the Fermi level rises through the gap, the defect's charge goes from +1 to 0. (+1/0) lies 0.26 eV above the valence-band top and 1.14 eV below the conduction-band bottom. No negative state was found to be stable in the gap.", "Counting from the valence-band top, the study from r²SCAN+rVV10's energies, in HSE06's gap of 1.39 eV on r²SCAN's structure, has (+1/0) at 0.28 eV.", "At a charge of 0, it has 1 Se at 2.55 Å and 2 Cd at 2.79 to 2.83 Å, and one Se atom has moved 1.5 Å away from it. At a charge of +1, with one unpaired electron and 68% of the atoms' spin on one Te and one Se, it has 1 Se at 2.48 Å and 2 Cd at 2.90 Å, and one Se atom has moved 1.7 Å away from it.", "At a charge of +2 it can rearrange, but the best such structure that was found misses being stable by 0.17 eV where it comes nearest: it has 1 Se at 2.69 Å and 4 Cd at 2.86 to 3.08 Å, and one Se atom has moved 2.6 Å away from it.", "The defect's own relaxation in HSE06 gained 0.02 eV at +2, 0.02 eV at +1, 0.01 eV at 0, 0.02 eV at −1 and 0.02 eV at −2.", "At a charge of +1 the defect can capture an electron from the conduction-band bottom, which frees 1.14 eV. The atoms then move, by 18.0 amu^½ Å in mass-weighted distance, and give 0.28 eV to phonons, so the emission peaks at 0.86 eV. Of that relaxation, 0.06 eV is the correction for the cell's size, mostly for the ions' polarisation beyond it. The motion and its forces are only those within the cell. By the forces that set off that motion, the phonons' mean energy is 17 meV, and so the Huang–Rhys factor is 17. That makes the band 0.16 eV wide at half its height in the cold, and 0.29 eV at 300 K. The two states' parabolas cross 0.67 eV up, which is the classical barrier to capture without light. Any error in HSE06's gap passes into these energies. Stiff modes rule the phonons' mean energy, and far softer ones the atoms' motion, so that Huang–Rhys factor can't be trusted. In our one test, HSE06 put the emission of C in GaN 0.6 eV too low.", "The remaining notes are on the crystal's structure and ground state.", "The ground state's band edges weren't searched for again with spin–orbit coupling, so its gap with that may be too wide."]}, "run_times": {"this_property": ["Our DFT code, r²SCAN single point, 2 runs (16 atoms): 13 s (16 k-points) and 24 s (4×4×4 k-mesh) on 4 vCPUs (AMD EPYC).", "Our DFT code, r²SCAN single point with band energies, 3 runs (16 atoms): from 15 s (16 k-points, bands at 2 k-points) to 37 s (16 k-points, bands at 22 k-points) on 4 vCPUs (AMD EPYC), summing to 67 s.", "Our DFT code, HSE06 single point with band energies (16 atoms, 3×3×3 k-mesh, bands at 1 k-point): 1.8 min on 16 vCPUs (AMD EPYC).", "Our DFT code, r²SCAN DFPT Γ-point phonons, permittivity and Born charges with their ground state (16 atoms, 4×4×4 k-mesh, 6×6×6 k-mesh for the density and further k-points of its own for the field's response): 3.1 min on 16 vCPUs (AMD EPYC).", "pydefect, finite-size charge corrections, 40 runs: 2 to 5 s each on 4 vCPUs, summing to 1.8 min.", "Its runs, timed or not, include those on the perfect crystal, and the semilocal search for the defect's structures."]}}